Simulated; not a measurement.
{"property": "formation energy and charge levels of a defect in a 2D semiconductor or insulator", "host": "monolayer MoSe₂ (2H)", "formula": "MoSe2", "defect": "an interstitial of Li inside the layer", "symbol": "Li_i", "series": ["Interstitials in monolayer MoSe₂, with what is put in changing", "Monolayers with Li as an interstitial, with the host changing"], "method": "Plane-wave PAW DFT in our DFT code, on a free-standing monolayer that repeats only in its plane, with no symmetry and no vibrations. r²SCAN+rVV10 made 89 rough relaxations in a cell of 48 sites at one k-point, from different sites, remade bonds, random moves and net spins, and from the lowest neutral shapes among 120 relaxations in the learned potential PET-MAD and in another. r²SCAN+rVV10 relaxed the lowest few at each charge in the main cell of 108 sites at Γ, and HSE06, which has no dispersion here, relaxed the lowest few of those, and each charge's shape at the next. r²SCAN+rVV10 also tried HSE06's lowest. rev-vdW-DF2 relaxed only r²SCAN+rVV10's lowest, or failing that HSE06's. Each of these three functionals has its own lattice, which is held. Forces were brought under 0.025 eV/Å. The charges from −2 to +2 were tried. The screened hybrid is a single point on HSE06's structure. It is r²SCAN with a share of exact exchange that follows the sheet's calculated screening, from 6% at short range to 100% at long range. Spin–orbit coupling is only in the values that name it, which are single points with any moment along the normal. Each listed charge's lowest state in the main cell was tested by our DFT code's search for lower electronic states. A charged cell is corrected to a lone defect by our own form of the dielectric-slab correction (after Komsa and others, Phys. Rev. X 4, 031044), with r²SCAN+rVV10's static polarisabilities and the far atoms' potentials.", "lab_check_and_known_error": "This kind missed its lab check for levels, sites and ionisation energies, and passed it for the type of doping. The levels were measured by tunnelling in Mo and W dichalcogenides on substrates, while these sheets are free, and are themselves uncertain by 0.1 to 0.35 eV. With spin–orbit shifts added, HSE06's one-electron levels missed 21 measured depths by 0.30 eV on average (14% of the gap, against a mark of 10%), mostly by being shallower, and ordered 87% of clearly different pairs rightly. Its charge transition levels missed 12 by 0.29 eV (15%), the screened hybrid's by 0.27 (14%), and both ordered only 55% rightly. HSE06 had the measured type of doping in 24 of 26 cases, and the site, shape or spin in 10 of 14, some of them measured on thicker crystals, and two hosts' ionisation energies missed by 3% on average. Before doubtful measurements were set aside those were 25 of 29, 10 of 15 and, for three hosts, 6%. No formation energy was checked against a measurement. In r²SCAN+rVV10, and mostly in Mo and W dichalcogenides, a cell about twice as large moved formation energies and levels by 0.02 eV on average (under 1% of the mean energy or gap), though a shallow carrier's can move by 0.2. In that functional VASP repeated 49 formation energies to 0.02 eV on average (0.7% of their mean size), and 99 levels to under 0.01 eV (0.3% of the gap). In 59 cases from across this kind, a search with three times the starts found an HSE06 state that was over 0.1 eV lower (4% of a typical gap) at 10 of 195 charges, by up to 0.85 eV, though at none in a Mo or W dichalcogenide.", "definitions": "A defect counts as named while its guests stay near their sites and no other atom leaves its own by most of a bond. Other defects of the same atoms, such as swaps, weren't searched in full. Charge transition levels are thermodynamic, between the lowest shapes and spins found at each charge, and include the weakly screened energy of charging a sheet in vacuum. Of the band gaps, only the screened hybrid's and G₀W₀'s have that energy too, so a level just beyond another method's edge (a negative depth) can be inside a free sheet's gap. The screened hybrid's depths can be a few tenths of an eV too large, as its gap is mostly wider than G₀W₀'s and lacks spin–orbit coupling. A substrate or a dielectric would narrow the gap, and make donors and acceptors shallower. A carrier spreads over the cell if its mean weight on the outer half of the atoms is over 60% of that on all. A charge that is only such a carrier isn't counted, and a method that doesn't hold a charge has no value for its levels. A defect that is positive at mid-gap acts as a donor, and one that is negative as an acceptor, while a neutral one may still be a deep trap. There two charges are given where a level lies within 0.1 eV, and a neutral defect's spread carrier counts as given up. The screening length is 2π times the in-plane polarisability. One-electron levels are Kohn–Sham eigenvalues above that method's valence band, aligned by the far atoms with no charge correction. They're among the ten bands on either side of the last filled one, less those that spread over the cell. Without spin or spin–orbit coupling each holds two electrons. HSE06's solid reservoirs have r²SCAN+rVV10's cells, which are scaled to its own minimum unless they hold layers, chains or molecules. In a limit that is rich in one of the host's elements, the monolayer sets the other's, and no further compound is considered. A method in which the monolayer is unstable against its elements has no such limits. Heights count from the bent sheet, and nearest atoms are in Å from the defect's middle, with z along the normal. Moments are Hirshfeld's. A small v is a vacancy.", "notes": ["In HSE06 and r²SCAN+rVV10 neutral Li_i is metastable, since the same atoms are lower as another defect, which is described at the end. No barrier between them was calculated, and no other neutral value is of that form.", "Li_i(0) has another spin within 0.05 eV in HSE06, so its spin is undecided.", "Li_i(-1) has another spin within 0.05 eV in HSE06, so its spin is undecided.", "In r²SCAN+rVV10 the level to the charge +2 lies well inside the valence band, and isn't listed.", "At the charge +1, HSE06 didn't hold a further hole at the defect, though a run held it with the same atoms as another defect."], "host_values": {"lattice_constants_Å": {"HSE06": [3.281], "r²SCAN+rVV10": [3.304], "rev-vdW-DF2": [3.304]}, "bonds_in_HSE06_Å": {"Mo–Se": [2.51]}, "band_gap_eV": {"HSE06": 1.98, "screened hybrid": 2.44, "r²SCAN+rVV10": 1.57, "rev-vdW-DF2": 1.49, "r²SCAN+rVV10 with spin–orbit coupling": 1.46, "G₀W₀ from r²SCAN, on HSE06's structure": 2.18}, "valence_band_from_the_vacuum_eV": {"HSE06": -5.72, "screened hybrid": -5.99, "r²SCAN+rVV10": -5.58, "rev-vdW-DF2": -5.53, "r²SCAN+rVV10 with spin–orbit coupling": -5.48}, "static_screening_length_in_r²SCAN+rVV10_Å": 49.5, "carriers_trapped_by_the_perfect_sheet": {"about": "In the same cells and methods, the sheet with no defect was searched for a pair of holes or of electrons that traps itself, from joined atoms and broken bonds, and in HSE06 for a single carrier, from a few distortions. A positive depth means that they are lower trapped than in the band, and a negative one that the state is metastable. No barrier to trapping was calculated, and none of this was checked against a measurement.", "states": [{"carriers": "an electron", "structure_in_HSE06": "No bond is made or broken. The largest moment is 0.53 μB, on Mo.", "transition": "(0/-1)", "below_the_conduction_band_eV": {"HSE06": -0.29, "screened hybrid": -0.07}}]}, "formation_energy_eV_per_formula_unit": {"HSE06": -2.31, "r²SCAN+rVV10": -2.05, "rev-vdW-DF2": -1.85}}, "formation_energy_when_neutral_eV": {"caution": "Some of these results are doubtful; see the notes after them.", "from bcc Li": {"HSE06": 2.64, "r²SCAN+rVV10": 2.72, "rev-vdW-DF2": 3.01}, "notes_on_the_results": {"caution": ["At the charge 0 the same atoms were 2.5 eV lower as another defect, in HSE06, which isn't counted."]}}, "energy_released_as_the_free_neutral_atom_joins_the_sheet_eV": {"HSE06": -1.09, "r²SCAN+rVV10": -1.1, "rev-vdW-DF2": -1.45}, "charge_with_the_Fermi_level_at_mid_gap": {"HSE06": "0", "screened hybrid": "0", "rev-vdW-DF2": "0"}, "charges_stable_within_the_gap": {"HSE06": [0, -1], "screened hybrid": [0, -1]}, "charge_transition_levels": [{"transition": "(0/-1)", "caution": "Some of these results are doubtful; see the notes after them.", "from_the_vacuum_eV": {"HSE06": -4.17, "screened hybrid": -4.17, "r²SCAN+rVV10": -4.26, "rev-vdW-DF2": -4.49, "r²SCAN+rVV10 with spin–orbit coupling": -4.25}, "above_the_valence_band_eV": {"HSE06": 1.56, "screened hybrid": 1.81, "r²SCAN+rVV10": 1.32, "rev-vdW-DF2": 1.04, "r²SCAN+rVV10 with spin–orbit coupling": 1.23}, "below_the_conduction_band_eV": {"HSE06": 0.42, "screened hybrid": 0.62, "r²SCAN+rVV10": 0.25, "rev-vdW-DF2": 0.45, "r²SCAN+rVV10 with spin–orbit coupling": 0.24}, "notes_on_the_results": {"caution": ["At the charge 0 the same atoms were 2.5 eV lower as another defect, in HSE06, which isn't counted. At the charge -1 the same atoms were 2.1 eV lower as another defect, in r²SCAN+rVV10's rough search, which isn't counted."]}}, {"transition": "(-1/-2)", "caution": "Some of these results are doubtful; see the notes after them.", "from_the_vacuum_eV": {"HSE06": -3.41, "screened hybrid": -3.42, "r²SCAN+rVV10": -3.46, "rev-vdW-DF2": -3.56, "r²SCAN+rVV10 with spin–orbit coupling": -3.46}, "above_the_valence_band_eV": {"HSE06": 2.32, "screened hybrid": 2.57, "r²SCAN+rVV10": 2.12, "rev-vdW-DF2": 1.97, "r²SCAN+rVV10 with spin–orbit coupling": 2.02}, "below_the_conduction_band_eV": {"HSE06": -0.34, "screened hybrid": -0.13, "r²SCAN+rVV10": -0.55, "rev-vdW-DF2": -0.48, "r²SCAN+rVV10 with spin–orbit coupling": -0.56}, "notes_on_the_results": {"caution": ["In HSE06 and the screened hybrid the perfect sheet's own level for trapped electrons is deeper than this one or within 0.2 eV of it, so in this step the defect holds them little better, if at all. At the charge -1 the same atoms were 2.1 eV lower as another defect, in r²SCAN+rVV10's rough search, which isn't counted."]}}], "agreement_of_the_methods": "HSE06, r²SCAN+rVV10 and rev-vdW-DF2 agree on the sign of the formation energy from the elements, and span 0.37 eV, or 12% of the largest. HSE06, screened hybrid and rev-vdW-DF2 agree on its charge at mid-gap. From the vacuum, the 4 functionals' (0/-1) levels span 0.32 eV, or 16% of HSE06's gap. From the vacuum, the 4 functionals' (-1/-2) levels span 0.15 eV, or 8% of HSE06's gap.", "states": [{"charge": 0, "method": "HSE06", "net_spin_μB": 3, "structure": "One Li lies in the sheet's middle plane, in a hollow, with 3 Mo at 2.25 Å and 6 Se at 2.47 Å.", "largest_moments_μB": ["Mo 0.90", "Mo 0.90", "Mo 0.90", "Li 0.08"], "Bader_charges_e": ["Li +0.79"], "one_electron_levels_in_the_gap_eV": {"HSE06": ["1.47: down, empty, 67% on Mo, 30% on Se", "1.69 (×2): down, empty, 71% on Mo, 24% on Se, 5% on Li"], "r²SCAN+rVV10 with spin–orbit coupling": ["0.06: filled", "0.94: empty", "1.13: empty", "1.18: empty"]}, "nearest_atoms": ["Li 0.00 0.00 -0.01", "Mo 1.95 -1.12 0.00", "Mo 0.00 2.25 0.00", "Mo -1.95 -1.12 0.00", "Se 1.64 0.95 -1.59", "Se -1.64 0.95 -1.59", "Se 0.00 -1.89 -1.59", "Se 1.64 0.95 1.58", "Se -1.64 0.95 1.58", "Se 0.00 -1.89 1.58", "Mo 3.32 1.92 0.00", "Mo -3.32 1.92 0.00", "Mo 0.00 -3.84 0.00"], "next_states_found": [{"higher_by_eV": {"HSE06": 0.04}, "net_spin_μB": 1, "structure": "One Li lies in the sheet's middle plane, in a hollow, with 3 Mo at 2.24 Å and 6 Se at 2.46 (×2), 2.47 (×2) and 2.49 (×2) Å. Its moments are opposed (a broken-symmetry state), so this isn't a true gap between multiplets."}]}, {"charge": -1, "method": "HSE06", "net_spin_μB": 2, "structure": "One Li lies in the sheet's middle plane, in a hollow, with 3 Mo at 2.25 Å and 6 Se at 2.45 (×4) and 2.48 (×2) Å.", "largest_moments_μB": ["Mo 0.86", "Mo 0.86", "Mo 0.10", "Mo 0.06", "Li 0.05"], "Bader_charges_e": ["Li +0.79"], "one_electron_levels_in_the_gap_eV": {"HSE06": ["0.16: up, filled, 62% on Mo, 34% on Se", "0.73: up, filled, 68% on Mo, 26% on Se, 6% on Li", "0.82: down, filled, 67% on Mo, 28% on Se, 5% on Li", "1.65: down, empty, 68% on Mo, 27% on Se, 5% on Li", "1.76: down, empty, 71% on Mo, 24% on Se, 5% on Li"], "r²SCAN+rVV10 with spin–orbit coupling": ["0.14: filled", "0.30: filled", "0.40: filled", "0.87: filled", "1.15: empty", "1.20: empty"]}, "charge_correction_eV": 0.72, "nearest_atoms": ["Li 0.00 0.00 0.00", "Mo 1.94 -1.12 0.00", "Mo -0.02 2.25 0.00", "Mo -1.96 -1.11 0.00", "Se 1.62 0.96 1.58", "Se 1.62 0.96 -1.58", "Se -0.02 -1.88 1.58", "Se -0.02 -1.88 -1.58", "Se -1.65 0.95 -1.59", "Se -1.65 0.95 1.58", "Mo 3.30 1.92 0.00", "Mo -0.01 -3.81 0.00", "Mo -3.33 1.92 0.00"], "next_states_found": [{"higher_by_eV": {"HSE06": 0.02}, "net_spin_μB": 0, "structure": "One Li lies in the sheet's middle plane, in a hollow, with 3 Mo at 2.23 and 2.26 (×2) Å and 6 Se at 2.44 (×4) and 2.51 (×2) Å. Its moments are opposed (a broken-symmetry state), so this isn't a true gap between multiplets."}, {"higher_by_eV": {"HSE06": 0.32}, "net_spin_μB": 0, "structure": "One Li lies in the sheet's middle plane, in a hollow, with 3 Mo at 2.13 and 2.25 (×2) Å and 6 Se at 2.35 (×4) and 2.75 (×2) Å."}]}, {"charge": -2, "method": "HSE06", "net_spin_μB": 1, "structure": "One Li lies in the sheet's middle plane, in a hollow, with 3 Mo at 2.25 (×2) and 2.29 Å and 6 Se at 2.39 (×2) and 2.48 (×4) Å.", "largest_moments_μB": ["Mo 0.76", "Mo 0.11", "Mo 0.07", "Mo 0.06"], "Bader_charges_e": ["Li +0.79"], "one_electron_levels_in_the_gap_eV": {"HSE06": ["0.21: up, filled, 64% on Mo, 33% on Se", "0.81: up, filled, 68% on Mo, 27% on Se, 5% on Li", "0.89: up, filled, 68% on Mo, 25% on Se, 7% on Li", "0.84: down, filled, 67% on Mo, 29% on Se", "0.93: down, filled, 68% on Mo, 26% on Se, 7% on Li", "1.80: down, empty, 71% on Mo, 25% on Se"], "r²SCAN+rVV10 with spin–orbit coupling": ["0.32: filled", "0.76: filled", "0.85 (×2): filled", "0.93: filled", "1.29: empty"]}, "charge_correction_eV": 2.91, "nearest_atoms": ["Li 0.00 0.00 0.00", "Mo 1.91 -1.18 0.00", "Mo -0.08 2.25 0.00", "Mo -1.98 -1.14 0.00", "Se 1.57 0.91 1.57", "Se 1.57 0.91 -1.57", "Se -0.06 -1.91 1.58", "Se -0.06 -1.91 -1.58", "Se -1.68 0.91 1.58", "Se -1.68 0.91 -1.58", "Mo 3.25 1.88 0.00", "Mo -0.05 -3.84 0.00", "Mo -3.35 1.88 0.00"]}], "the_same_neutral_atoms_as_another_defect": {"lower_by_eV": {"HSE06": 2.53, "r²SCAN+rVV10": 2.78}, "method": "HSE06", "net_spin_μB": 1, "structure": "One Li lies 1.51 Å beyond the sheet's outer plane of atoms, in line with a site of Mo along the normal, with 3 Se at 2.47 Å and 1 Mo at 3.14 Å."}, "run_times": ["r²SCAN+rVV10 single point in our DFT code (48 atoms): 16 s on 4 vCPUs (AMD EPYC).", "r²SCAN+rVV10 rough relaxations of the search, up to eight in turn, in our DFT code, 20 runs (49 atoms): 52 to 6,414 s each on 4 vCPUs (AMD EPYC, Intel Xeon).", "relaxations with a learned potential, and not DFT (49 atoms): 20 s on one shared H100.", "relaxations with the learned potential PET-MAD, and not DFT (49 atoms): 103 s on 16 vCPUs (Intel Xeon).", "r²SCAN+rVV10 single point in our DFT code, 5 runs (108 to 109 atoms): 37 to 285 s each on 16 vCPUs (AMD EPYC, Intel Xeon).", "r²SCAN+rVV10 relaxation in our DFT code, 11 runs (109 atoms): 94 to 490 s each on 16 vCPUs (AMD EPYC, AMD EPYC 9755, Intel Xeon).", "HSE06 single point in our DFT code (108 atoms): 18 s on one H200.", "HSE06 relaxation in our DFT code, 10 runs (109 atoms): 159 to 1,721 s each on 16 vCPUs (AMD EPYC, AMD EPYC 9755, AMD EPYC 9R45, Intel Xeon).", "r²SCAN+rVV10 search for a lower electronic state in our DFT code, 5 runs (109 atoms): 467 to 910 s each on 16 vCPUs (AMD EPYC, AMD EPYC 9755, Intel Xeon).", "HSE06 search for a lower electronic state in our DFT code, 4 runs (109 atoms): 48 to 86 s each on one H100.", "HSE06 relaxation in our DFT code, 2 runs (109 atoms): 18 to 26 s each on one H100.", "screened hybrid single point in our DFT code (108 atoms): 23 s on one H200.", "screened hybrid single point with a search for a lower electronic state in our DFT code, 3 runs (109 atoms): 107 to 201 s each on one H100.", "rev-vdW-DF2 single point in our DFT code (108 atoms): 30 s on 16 vCPUs (AMD EPYC).", "rev-vdW-DF2 relaxation with a search for a lower electronic state in our DFT code, 3 runs (109 atoms): 202 to 674 s each on 16 vCPUs (AMD EPYC, Intel Xeon).", "r²SCAN+rVV10 spin–orbit single point in our DFT code (108 atoms): 14 s on one H200.", "r²SCAN+rVV10 spin–orbit single point with a search for a lower electronic state in our DFT code, 3 runs (109 atoms): 47 to 77 s each on one H100."]}